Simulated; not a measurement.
{"formula": "NiPd5Al2", "space_group": "Pbam", "property": "plasma frequency and Fermi velocity", "method": {"name": "r²SCAN", "program": "The DFT code and BoltzTraP2 26.3.1", "known_error": "In our tests on 28 metals, its plasma frequencies missed the measured ones by 13% in the median and were mostly too high, most of all in the magnets Fe and FeSn, at 1.7 and 2.6 times the measured."}, "notes": ["BoltzTraP2 interpolated the bands from 1080 irreducible k-points. The sums over the Fermi surface are at 300 K, without spin–orbit coupling. The plasma frequency is Drude's, unscreened. All electrons are taken to have one mean free path λ, which isn't calculated. Correlations that make electrons heavier are left out.", "These are the figures of the magnetic order that is given, and can change much with that order.", "The remaining notes are on the crystal's structure and ground state.", "r²SCAN can give a metal moments that are too large, or that the real one lacks, and can choose the wrong order."], "structure": {"cell": {"a": 5.353, "b": 10.584, "c": 3.952}, "sites": [["Ni", "2a", 0, 0, 0], ["Pd", "2c", 0, 0.5, 0], ["Pd", "4g", 0.0717, 0.2369, 0], ["Pd", "4h", 0.2063, 0.8863, 0.5], ["Al", "4h", 0.2007, 0.6306, 0.5]], "relaxed_in": "r²SCAN", "starting_structure": "a calculated one from the Alexandria database"}, "values": {"plasma_frequency_eV": 3.69, "rms_fermi_velocity_1e5_m_per_s": 3.98, "resistivity_times_mean_free_path_1e-16_ohm_m2": 17.6, "lowest_plasma_frequency_eV": 3.57, "highest_plasma_frequency_eV": 3.89, "resistivity_times_mean_free_path_along_best_axis_1e-16_ohm_m2": 17.4, "resistivity_times_mean_free_path_along_worst_axis_1e-16_ohm_m2": 17.8, "spin_polarisation_of_current_percent": 38}, "ground_state": {"method": "r²SCAN", "program": "dft", "energy_above_hull_meV_per_atom": 55, "magnetic_order": "ferromagnetic"}, "notes_on_the_results": {"notes": ["The plasma frequency is 3.89 eV along b, 3.61 along a and 3.57 along c, with a root mean square of 3.69.", "The resistivity times λ is 17.4 × 10⁻¹⁶ Ω m² along a, 17.5 along b and 17.8 along c, with a harmonic mean of 17.6.", "The mean plasma frequency is 3.07 eV for the majority spin and 2.05 eV for the minority spin, which add in squares. In these sums the two spins have 0.11 and 0.35 states per eV and atom, with root-mean-square velocities of 6.82 and 2.53 × 10⁵ m/s. With one relaxation time, the current's spin polarisation is 38%, in favour of the majority spin."]}, "run_times": {"this_property": ["r²SCAN single point with band energies, 11 runs (16 atoms, 440 k-points, spin-polarised): from 61 s (bands at 70 k-points) to 4.0 min (bands at 320 k-points) on 16 vCPUs (Intel Xeon), summing to 22 min.", "BoltzTraP2, band interpolation and Boltzmann transport, 4 runs (16 atoms): from 9 s (17 bands, 70 irreducible k-points) to 14 s (19 bands, 1,080 irreducible k-points) on 4 vCPUs (AMD EPYC), summing to 45 s.", "Together these used 5.8 vCPU-hours."]}}